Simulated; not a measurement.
{"formula": "Li2In2SiSe6", "space_group": "Cc", "property": "relaxed structure and ground state", "method": {"name": "BLYP", "program": "dft", "in_general": "The crystal is relaxed with density functional theory in a plane-wave PAW code, using BLYP, a GGA functional, with spin. DFT starts from a learned potential's guess (PET-MAD or PET-OMat) where that lies near the starting structure, and from the starting structure too where the guess goes far. A few collinear magnetic orders are tried wherever a moment survives, and the relaxation keeps the starting symmetry unless such an order lowers it. All this is at 0 K, for perfectly ordered crystals, without zero-point energy, spin–orbit coupling, a Hubbard U or long-range dispersion forces."}, "values": {"volume_Å3_per_atom": 28.65, "density_g_per_cm3": 3.93, "formation_energy_eV_per_atom": -0.794, "band_gap_eV": 1.36, "least_direct_gap_eV": 1.36, "magnetic_order": "none"}, "structure": {"cell": {"a": 13.205, "b": 7.711, "c": 13.151, "beta": 109.7}, "sites": [["Li", "4a", 0, 0.1075, 0], ["Li", "4a", 0.2056, 0.2928, 0.6597], ["In", "4a", 0.0143, 0.4066, 0.3064], ["In", "4a", 0.3421, 0.0656, 0.0027], ["Si", "4a", 0.2695, 0.2279, 0.2475], ["Se", "4a", 0.0116, 0.2545, 0.489], ["Se", "4a", 0.1996, 0.2508, 0.0621], ["Se", "4a", 0.2033, 0.0189, 0.8], ["Se", "4a", 0.2173, 0.4751, 0.3173], ["Se", "4a", 0.391, 0.2295, 0.6174], ["Se", "4a", 0.4546, 0.2447, 0.3063]], "relaxed_in": "BLYP", "starting_structure": "a measured one from the Crystallography Open Database", "before_relaxation": {"space_group": "Cc", "cell": {"a": 12.621, "b": 7.379, "c": 12.58, "beta": 109.7}, "sites": [["Li", "4a", 0, 0.099, 0], ["Li", "4a", 0.2094, 0.312, 0.6569], ["In", "4a", 0.0208, 0.4053, 0.3112], ["In", "4a", 0.3433, 0.0672, 0.0079], ["Si", "4a", 0.2745, 0.2318, 0.2524], ["Se", "4a", 0.0157, 0.2563, 0.4948], ["Se", "4a", 0.1995, 0.2632, 0.0634], ["Se", "4a", 0.2034, 0.0186, 0.8032], ["Se", "4a", 0.2287, 0.4793, 0.3331], ["Se", "4a", 0.3962, 0.2323, 0.6213], ["Se", "4a", 0.4631, 0.2473, 0.3029]]}}, "measured": ["Measured at an unlisted temperature: a = 12.621 Å, b = 7.379 Å, c = 12.580 Å and β = 109.70° (Yin et al., Inorganic Chemistry, 2012; COD 4329225). The relaxed volume is 14.3% larger. In the measured cell, the relaxed fractional coordinates put every atom within 0.17 Å of its measured place."], "notes_on_the_results": {"notes": ["Relaxed Li₂In₂SiSe₆: space group Cc, 22 atoms in the primitive cell, 28.65 Å³ per atom, 3.93 g/cm³", "Neighbours: Li1 has 4 Se at 2.67 to 2.80 Å [LiSe₄, with angles of 90 to 122°]. Li2 has 4 Se at 2.70 to 2.81 Å [LiSe₄, with angles of 90 to 119°]. In1 and In2 have 4 Se at 2.68 to 2.72 Å [InSe₄ tetrahedron, angles 93 to 118°]. Si has 4 Se (2 at 2.30, 1 at 2.31 and 1 at 2.32 Å) [SiSe₄ tetrahedron, angles 104 to 114°]. Se1 and Se5 have 2 In at 2.68 to 2.69 Å and 2 Li at 2.73 to 2.80 Å. Se2, Se3, Se4 and Se6 have 1 Si at 2.30 to 2.32 Å, 1 In at 2.68 to 2.72 Å and 1 Li at 2.67 to 2.81 Å. The shortest In–Si distance is 3.86 Å, Li–Si 3.88 Å and In–In 3.98 Å.", "DFT ends in this structure both from the starting structure and from a learned potential's guess.", "Formation energy: −0.794 eV per atom, from bcc Li (space group Im-3m), tetragonal In (space group I4/mmm), Si (space group Fd-3m) and trigonal Se (space group P3_121).", "Magnetism: no moments survive from a start with parallel spins.", "Band gap (BLYP): 1.36 eV, direct, at Γ."]}, "run_times": {"this_calculation": ["The learned potential PET-MAD, first guess at the structure, which DFT may not use (22 atoms): 19 s on 4 vCPUs (AMD EPYC).", "BLYP single point, 3 runs (22 atoms): from 31 s (18 k-points, spin-polarised) to 42 s (64 k-points) on 4 vCPUs (AMD EPYC), summing to 1.8 min.", "BLYP relaxation (22 atoms, 18 k-points, 8 steps): 16 s on 16 vCPUs (AMD EPYC).", "BLYP relaxation (22 atoms, 15 k-points, 5 steps): 24 s on 4 vCPUs (AMD EPYC).", "BLYP single point with band energies (22 atoms, 18 k-points, bands at 50 k-points): 35 s on 16 vCPUs (Intel Xeon).", "BLYP single point with band energies (22 atoms, 18 k-points, bands at 5 k-points): 20 s on 4 vCPUs (AMD EPYC).", "Together these used 25 vCPU-minutes."]}}